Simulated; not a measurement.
{"formula": "CaNiSi3", "space_group": "I4mm", "property": "optical response and colour of a metal", "method": {"name": "r²SCAN", "program": "dft", "known_error": "In our tests on 21 metals, its reflectance near 633 nm missed the measured one by 4 percentage points in the median, but by 19 to 28 in copper, TiN and AuAl₂, and in an earlier test by 38 in VN."}, "notes": ["The spectrum is that of independent particles, without local fields or spin–orbit coupling. The free electrons' damping isn't calculated, but taken as 0.1 eV. The transitions between bands are smeared by 0.1 eV, and their lifetimes, which would smooth peaks and dips, are left out.", "A reflectance is a flat surface's at normal incidence, and the colour is that of its mirror reflection in daylight. They and ε are means over polarisations. The film is free-standing and has that mean ε, and the sunlight is AM1.5G. The sphere is far smaller than the wavelength, and a value for a range is a mean over photon energy. The dip is the lowest clear local minimum from 390 to 750 nm, and its place is only rough.", "The lowest plasmon is taken as the first energy at which ε₁ rises through zero with an ε₂ under 2, or under 5 if that zero is sharp. The strongest peak of energy loss can lie far higher. Over 8 eV ε₁ often grazes zero, so the plasmon can be many eV wide, and another zero could have counted. Its energy hasn't been tested against measurement."], "structure": {"cell": {"a": 4.061, "c": 9.659}, "sites": [["Ca", "2a", 0, 0, 0], ["Ni", "2a", 0, 0, 0.3564], ["Si", "2a", 0, 0, 0.591], ["Si", "4b", 0, 0.5, 0.2476]], "relaxed_in": "r²SCAN", "starting_structure": "a calculated one from the Alexandria database"}, "values": {"unscreened_plasma_energy_of_free_electrons_eV": 4.86, "least_unscreened_plasma_energy_over_polarisations_eV": 3.91, "polarisation_of_plasmon_and_onset": "across c", "lowest_plasmon_eV": 16.73, "interband_onset_eV": null, "reflectance_percent": {"450 nm": 55, "550 nm": 50, "633 nm": 50, "650 nm": 51}, "permittivity_at_633_nm": {"ε1": 3.3, "ε2": 16}, "dip_in_reflectance": {"wavelength_nm": 580, "reflectance_percent": 48}, "interband_ε2": {"0.5 eV": 64, "0.75 eV": 42, "1 eV": 40, "1.25 eV": 26, "1.5 eV": 17, "2 eV": 16, "3 eV": 19, "5 eV": 9.5}, "colour_CIELAB": {"L*": 76, "a*": 0, "b*": -5, "C*": 5}, "sunlight_absorbed_by_an_opaque_piece_percent": 41, "daylight_through_a_10_nm_film_percent": 23, "width_of_hyperbolic_range_eV": 0.0, "absorption_of_a_small_sphere_in_water_um2_per_um3": {"400 to 700 nm": 12, "700 to 1350 nm": 5.4}, "mean_interband_ε2_from_800_to_2500_nm": 36}, "ground_state": {"method": "r²SCAN", "program": "dft", "energy_above_hull_meV_per_atom": 13, "magnetic_order": "none"}, "notes_on_the_results": {"notes": ["The free electrons' plasma energy is 4.86 eV (5.3 across c and 3.9 along c). The plasmon is given for light polarised across c, where the crystal conducts best. That polarisation's ε₁ first rises through zero at 2.05 eV, but with an ε₂ of 16 that is too damped to count as a plasmon. The lowest zero that is sharp, or has little loss, is the plasmon at 16.73 eV.", "Up to 8 eV, the mean ε₂ of the transitions between bands has local peaks of 65 at 0.5 eV and 22 at 2.5 eV. For light polarised across c, the ε₂ of the transitions between bands is already over 1 at 0.3 eV, the lowest energy that is looked at, so no onset is given. A clear window, in which it stays under 1 just above the plasmon, is looked for only where the plasmon lies under 5 eV.", "At 633 nm, by axis, ε is −1.7 + 17i across c and 13 + 15i along c. Depending on the polarisation, it reflects 53% across c and 44% along c, a contrast of 9 points.", "The absorption of a small sphere of it in water has no strong, clear peak between 0.5 and 5 eV, but rises to 56 μm² per μm³ by 5 eV. The sphere's plasmon needs ε₁ near −3.5 and a small ε₂.", "From 0.90 eV to 2.04 eV, ε₁ is negative for one polarisation and positive for another, and that is the widest of several such stretches. But to count as hyperbolic it has to be larger in size than ε₂ in both, and no such range is 0.05 eV wide. Within that stretch it comes nearest at 1.49 eV, where ε is −15 + 21i across c and 7.5 + 11i along c."]}, "run_times": {"this_property": ["r²SCAN single point with independent-particle optics (5 atoms, 864 k-points, 56 bands, k·p interpolation between the k-points): 41 s on 4 vCPUs (AMD EPYC)."]}}